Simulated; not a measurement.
{"formula": "Co19Si8B4", "space_group": "C2", "property": "magnetic ground state among collinear orders", "method": {"name": "r²SCAN", "program": "dft", "known_error": "On metals of V to Ni other than oxides and halides in our tests, it told rightly whether a magnet has a net moment or is an antiferromagnet in 82 of 96, made strong magnets' net moments 14% too large on average, and gave moments to 13 of 22 that have no magnetic order. Its competing phases and elements may have used any of our builds. Put on one zero, their energies agreed within 0.13 meV per atom in nine of ten, but about one magnetic run in fifty ended in another state."}, "notes": ["The moments are spins alone, and a site's is that within a sphere whose radius is about 0.4 of its atom's shortest bond.", "A label such as Co1 counts that element's sites, in the structure's order.", "Moments that are too large can reverse the polarisation's sign, as they do in iron.", "In our tests r²SCAN made most magnetic metals' net moments too large, a few by over half. A weak moment can be several times too large, and even a large one may not be real."], "caution": "Some of these results are doubtful; see the notes after them.", "structure": {"cell": {"a": 9.507, "b": 8.533, "c": 8.422, "beta": 116.12}, "sites": [["Co", "2a", 0, 0, 0], ["Co", "4c", -0.0017, 0.0002, 0.7172], ["Co", "4c", 0.0737, 0.7028, 0.4093], ["Co", "4c", 0.0738, 0.2962, 0.6652], ["Co", "4c", 0.0776, 0.2933, 0.1632], ["Co", "4c", 0.0774, 0.7071, 0.9123], ["Co", "4c", 0.2028, 0.4256, 0.4787], ["Co", "4c", 0.2029, 0.5733, 0.2237], ["Co", "4c", 0.2069, 0.423, 0.9792], ["Co", "4c", 0.2072, 0.5778, 0.7272], ["Si", "4c", 0.1617, 0.1617, 0.9469], ["Si", "4c", 0.1626, 0.8373, 0.2122], ["Si", "4c", 0.1626, 0.1623, 0.4846], ["Si", "4c", 0.1613, 0.8385, 0.6781], ["B", "2a", 0, 0.499, 0], ["B", "2b", 0, 0.5008, 0.5], ["B", "4c", 0.0032, 0.4998, 0.7546]], "relaxed_in": "r²SCAN", "starting_structure": "a calculated one from the Materials Project"}, "values": {"magnetic_order": "ferromagnetic", "kind_of_order_is_decided_in_this_method": true, "net_moment_μB_per_formula_unit": 16.04, "magnetisation_T": 0.61, "site_moments_μB": {"Co1": 0.96, "Co2": 0.84, "Co3": 0.87, "Co4": 0.78, "Co5": 1.1, "Co6": 1.02, "Co7": 0.94, "Co8": 0.79, "Co9": 0.93, "Co10": 1.11, "Si1": -0.04, "Si2": -0.03, "Si3": -0.04, "Si4": -0.04, "B1": -0.04, "B2": -0.04, "B3": -0.04}, "spin_polarisation_at_fermi_level_percent": -5, "list_of_orders": [{"order": "parallel spins", "energy_meV_per_magnetic_atom": 0}, {"order": "spins opposed in none of the Co1–Co2 pairs at 2.37 Å, none of the Co8–Co9 pairs at 2.44 Å, none of the Co3–Co6 pairs at 2.44 Å, all of the Co3–Co3 pairs at 2.49 Å and none of the Co1–Co9 pairs at 2.79 Å", "energy_meV_per_magnetic_atom": 23}, {"order": "spins opposed in none of the Co1–Co2 pairs at 2.37 Å, all of the Co8–Co9 pairs at 2.44 Å, all of the Co3–Co6 pairs at 2.44 Å, none of the Co3–Co3 pairs at 2.49 Å and all of the Co1–Co9 pairs at 2.79 Å", "energy_meV_per_magnetic_atom": 31}, {"order": "spins opposed in all of the Co1–Co2 pairs at 2.37 Å, all of the Co8–Co9 pairs at 2.44 Å, all of the Co3–Co6 pairs at 2.44 Å, none of the Co3–Co3 pairs at 2.49 Å and none of the Co1–Co9 pairs at 2.79 Å", "energy_meV_per_magnetic_atom": 59}]}, "ground_state": {"method": "r²SCAN", "program": "dft", "energy_above_hull_meV_per_atom": 0}, "notes_on_the_results": {"notes": ["By their coarse meshes of k-points, the list's energies can be several meV off.", "The polarisation is averaged over about 0.1 eV, and is negative since it favours the minority spin.", "This is the lowest state found from 46 collinear starts. The list's distances and energies, per Co, are from rougher runs with fewer k-points, on the structure relaxed from parallel spins. With the two compared states relaxed and with the full k-points, the best other state lies 23 meV per Co higher. The list leaves out further states, from +38 up."]}}